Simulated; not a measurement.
{"formula": "BaRuO4F", "space_group": "P-1", "property": "orbital make-up of the electronic states", "method": {"name": "r²SCAN, with Löwdin's projections of the states", "program": "our DFT code", "known_error": "In our tests on 61 crystals, our DFT code and VASP agreed within 0.05 eV on a centre and 1 point on a share nine times in ten, but another choice of orbitals often changes a share by 10 to 60% of itself, and typically moves a centre by 0.1 eV, or by 0.3 for an early metal's d and 0.7 for a metal's p."}, "notes": ["Our DFT code projects the states on free atoms' orbitals, made orthogonal by Löwdin's method, and our own script averages over energy, so counts and shares are approximate.", "A shell's centre is the mean energy of the middle 80% of its filled states, over all its element's atoms, and its marks are the means around their 10% and 90% points. Its count includes its share of the bonds, so a formally empty shell has one too.", "What a shell has below the lowest energy that is counted, as in the 2s bands of N, O and F, is left out, so its count can be short.", "Energies are from the valence-band top, and states are counted down to −12 eV, or −17 for Ba 5p. A shell may have gaps between its marks, so its centre is a mean and needn't be a level. Weight in a distant band can pull a mark far out, and the centre too.", "The shares of the highest filled and the lowest empty state are means over any states that are degenerate with them. Those within 0.3 eV can differ, since a flatter band nearby can outweigh that state.", "The rest of the states lies in shells that aren't named, such as most elements' outer s, or in no orbital, as between the atoms. Most metals' empty p shells aren't projected on, so their neighbours' counts and shares take in part of that weight.", "The empty d shell of Ba is projected on for the shares, and not for the counts.", "The d shell of Ba is wide enough to take in part of the neighbours' states, so its weight in the filled states can be too high.", "These states are calculated without spin–orbit coupling, which would split Ba 5p.", "The remaining notes are on the crystal's structure and ground state.", "r²SCAN can choose the wrong magnetic order, or give one to a crystal that really has none."], "caution": "The crystal's structure or ground state is in some doubt; see the notes after the results.", "values": {"filled_shells": {"Ba 5p": {"electrons_per_atom": 5.9, "centre_eV": -11.22, "lower_mark_eV": -11.4, "upper_mark_eV": -10.0}, "Ru 4d": {"electrons_per_atom": 5.2, "centre_eV": -6.66, "lower_mark_eV": -7.1, "upper_mark_eV": -3.7}, "O 2p": {"electrons_per_atom": 4.7, "centre_eV": -3.97, "lower_mark_eV": -6.9, "upper_mark_eV": -2.2}, "F 2p": {"electrons_per_atom": 5.8, "centre_eV": -3.16, "lower_mark_eV": -4.1, "upper_mark_eV": -2.5}}, "shares_within_0.3_eV_of_the_valence_band_top_percent": {"O 2p": 58, "Ru 4d": 37, "Ba 5d": 2, "the rest": 3}, "shares_within_0.3_eV_of_the_conduction_band_bottom_percent": {"O 2p": 57, "Ru 4d": 38, "Ba 5d": 2, "F 2p": 1, "the rest": 3}, "shares_of_the_highest_filled_state_percent": {"O 2p": 59, "Ru 4d": 37, "Ba 5d": 1, "the rest": 3}, "shares_of_the_lowest_empty_state_percent": {"O 2p": 54, "Ru 4d": 39, "Ba 5d": 3, "the rest": 3}}, "structure": {"cell": {"a": 4.772, "b": 7.15, "c": 7.769, "alpha": 67.46, "beta": 72.46, "gamma": 89.09}, "sites": [["Ba", "2i", 0.1389, 0.3552, 0.2463], ["Ru", "2i", 0.3764, 0.1463, 0.7382], ["O", "2i", 0.11, 0.9438, 0.8411], ["O", "2i", 0.2245, 0.3512, 0.6008], ["O", "2i", 0.3172, 0.9181, 0.4093], ["O", "2i", 0.497, 0.7783, 0.1118], ["F", "2i", 0.3027, 0.5777, 0.8748]], "relaxed_in": "r²SCAN", "starting_structure": "a calculated one from the Alexandria database"}, "ground_state": {"method": "r²SCAN", "program": "our DFT code", "energy_above_hull_meV_per_atom": 71, "magnetic_order": "antiferromagnetic"}, "notes_on_the_results": {"notes": ["The highest energy at which Ba 5p holds most of the states is −10.75 eV, and the next band begins 3.30 eV above that.", "The remaining notes are on the crystal's structure and ground state.", "The crystal's relaxation began in space group C2/m with 14 atoms in the primitive cell, and didn't keep that symmetry.", "Without a U, the gap in r²SCAN of a compound with moments on an open d shell can be several times too narrow.", "The ground state leaves out spin–orbit coupling, which is strong on Ru, and can change or remove the moments, and with them the order and any gap."]}, "run_times": {"this_property": ["Our DFT code, r²SCAN single point with density of states, 2 runs (28 atoms, 80 k-points, 504-point k-mesh for the density of states, spin-polarised): 7.9 to 10 min each on 16 vCPUs (Intel Xeon).", "Of these, the runs added for the analysis of the shells (methods run: r²SCAN) used 2.1 vCPU-hours.", "Of these, the runs added for the analysis of the band edges (methods run: r²SCAN) used 2.7 vCPU-hours.", "A calculation may also rest on runs that weren't added for it."]}}